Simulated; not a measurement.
{"formula": "Ba3Au3O", "space_group": "C2/m", "property": "electric field gradients and quadrupole couplings", "method": {"name": "r²SCAN", "program": "dft", "known_error": "These runs use's own PAW data, which differ from the ground state's."}, "notes": ["The gradients are for atoms at rest. Vzz is the tensor's principal value of largest size. A coupling is the size of eQVzz/h, for the isotope's tabulated quadrupole moment Q (Stone, IAEA, INDC(NDS)-0833, 2021). A site's number counts its element's sites in the structure's order.", "Spin–orbit coupling is left out, which can move the gradients at and beside Au. In our tests it moved some heavy elements' by next to nothing, and Bi's in Bi₂Se₃ by over half."], "caution": "Some of these results are doubtful; see the notes after them.", "structure": {"cell": {"a": 7.714, "b": 12.198, "c": 9.319, "beta": 103.5}, "sites": [["Ba", "4i", 0.1794, 0, 0.3895], ["Ba", "8j", 0.2039, 0.3371, 0.211], ["Au", "4g", 0, 0.1172, 0], ["Au", "4h", 0, 0.2836, 0.5], ["Au", "4i", 0.342, 0, 0.0854], ["O", "4i", 0.1549, 0, 0.6544]], "relaxed_in": "r²SCAN", "starting_structure": "a calculated one from the Alexandria database"}, "values": {"sites": {"Ba1": {"Vzz_1e21_V_per_m2": 18.5, "asymmetry": 0.73, "isotope": "137Ba", "quadrupole_coupling_size_MHz": 106, "highest_NQR_line_MHz": 57.2}, "Ba2": {"Vzz_1e21_V_per_m2": -15.3, "asymmetry": 0.37, "isotope": "137Ba", "quadrupole_coupling_size_MHz": 87.3, "highest_NQR_line_MHz": 44.6}, "Au1": {"Vzz_1e21_V_per_m2": 21.4, "asymmetry": 0.31, "Vzz_axis": "at 90° to its shortest bond (to Au)", "isotope": "197Au", "quadrupole_coupling_size_MHz": 283, "highest_NQR_line_MHz": 144}, "Au2": {"Vzz_1e21_V_per_m2": -11.4, "asymmetry": 0.28, "Vzz_axis": "at 66° to its shortest bond (to Ba)", "isotope": "197Au", "quadrupole_coupling_size_MHz": 151, "highest_NQR_line_MHz": 76.7}, "Au3": {"Vzz_1e21_V_per_m2": -16.5, "asymmetry": 0.92, "Vzz_axis": "at 31° to its shortest bond (to Au)", "isotope": "197Au", "quadrupole_coupling_size_MHz": 218, "highest_NQR_line_MHz": 123}, "O": {"Vzz_1e21_V_per_m2": 0.84, "asymmetry": 0.73, "isotope": "17O", "quadrupole_coupling_size_MHz": 0.521, "highest_NQR_line_MHz": 0.144}}}, "ground_state": {"method": "r²SCAN", "program": "dft", "energy_above_hull_meV_per_atom": 70, "magnetic_order": "none"}, "notes_on_the_results": {"notes": ["By Löwdin's projections in the DFT code, Au1's d orbitals hold 9.77 electrons, and dxy + dx²−y² − (dxz + dyz)/2 − dz² is 0.00, with z along the axis of Vzz; Au2's d orbitals hold 9.79 electrons, and dxy + dx²−y² − (dxz + dyz)/2 − dz² is 0.00, with z along the axis of Vzz; Au3's d orbitals hold 9.75 electrons, and dxy + dx²−y² − (dxz + dyz)/2 − dz² is +0.01, with z along the axis of Vzz. These counts move charge from anions to cations, so they compare only between sites with like neighbours, and to about 0.03 electron. A positive imbalance makes Vzz more positive, but uneven p orbitals, which aren't counted, often outweigh it.", "The gradient at Au1, Au2 and Au3 is less sure than the known error says. Those of linear gold(I) were 11 to 38% too small, and those of square-planar gold(III) up to 1.9 mm/s off, most of all where the measured one is near zero.", "At Ba1, Ba2 and O, a coarser mesh of k-points may change the gradient by up to a quarter, or by 0.04 × 10²¹ V/m² where it is small.", "Where the asymmetry is near 1, Vzz's sign and axis say little."]}, "run_times": {"this_property": ["r²SCAN single point with electric field gradients (14 atoms, 486 k-points): 2.3 min on 16 vCPUs (Intel Xeon).", "r²SCAN single point with electric field gradients on a coarser k-mesh as a check (14 atoms, 245 k-points): 78 s on 4 vCPUs (Intel Xeon).", "r²SCAN single point (14 atoms, 245 k-points): 34 s on 16 vCPUs (AMD EPYC).", "Together these used 52 vCPU-minutes."]}}